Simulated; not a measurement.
{"step": "cyclo[C(O)CH2CH2CHCHCH2CH2CH]* + O* → cyclo[C(O)CH2CHCHCHCH2CH2CH]* + OH*", "face": "Cu(111)", "about": "Part of a network of reactions for the thermal atomic layer deposition of Cu on itself. The slab was cut from the crystal at rev-vdW-DF2's lattice (a = 3.608 Å), and is 6.2 Å thick, with its lowest 50% of atoms held. In rev-vdW-DF2's tests of this slab with Cl, CO and an adatom, a finer k-mesh than the energies' moved an energy of adsorption by up to 0.02 eV (1.4%), a wider cell (where the site was the same) by 0.03 eV (2.2%), and more held layers by 0.04 eV (3.0%), where the percentages are of those energies' mean size.", "method": "Plane-wave PAW DFT in our DFT code. rev-vdW-DF2 made the structures and vibrations, from starts that learned potentials proposed, and r²SCAN+rVV10, optB88-vdW and RPBE are single points on those structures. optB88-vdW is close kin to rev-vdW-DF2, so their agreement shows little, and RPBE has no dispersion, so it binds large fragments too weakly. A star marks what is adsorbed. Each fragment is alone in its cell on a clean face, where a film that grows is crowded and rough. Energies are electronic, with no zero-point energy unless they say so. The slab is Cu100, with its lowest 50 atoms held, in a cell of 1.41 nm² by 25 Å, with a dipole correction. Its k-mesh is 2×2 shifted for structures and 3×3 shifted for energies, which are extrapolated from a Gaussian smearing of 0.2 eV. Each energy had a search for lower electronic states. rev-vdW-DF2's also tested for a magnet, and the other methods have spin only where it found one. Wavenumbers are with the slab held still, so by the reduced mass the stretch of a bond to one of its atoms is too low, by up to about half where that atom is much the lighter. Reactants and products are each at their lowest found, and apart, from runs that aren't among those timed here. Atoms count as bonded within 1.22 times the sum of their covalent radii plus 0.1 Å, and hollows of different stacking aren't told apart.", "search": "The learned potential PET-MAD began 18 scans and 40 guesses with the bonds half made, and refined the lowest, which it also tried at 24 other places. Another learned potential climbed from 32 copies of the lowest tops. DFT tried 3 of the lowest paths, and a lower one may exist. Moves between sites and conformers are taken to be faster than the step. One calculator jumped between all these structures, which is the likely cause of any warning on its trajectory's energy.", "known_errors": ["Against 15 barriers of small molecules on Ru, Rh, Ir and NiAl, derived from measurements (three are those of functionals that match molecular beams, one of them RPBE), the mean absolute error was 0.41 eV (46% of the mean size) in rev-vdW-DF2, 0.50 (55%) in r²SCAN+rVV10, 0.35 (39%) in optB88-vdW and 0.16 (18%) in RPBE. On average rev-vdW-DF2 put the 7 from the gas 0.56 eV (77%) too low, the 5 splittings on the surface 0.29 eV (31%) too low and the 3 recombinations 0.28 eV (22%) too high. In rev-vdW-DF2, 29 differences between them of over 0.2 eV (0.87 on average) were 58% off, and 86% had the right sign. So rev-vdW-DF2 missed our pass mark (0.2 eV and 25%, with differences under 50% off and 85% right in sign). RPBE met it. Trends between faces are barely tested. No measured case had a halogen, a precursor or a large ligand, or was on Mo or a silicide.", "A random 162 steps were searched again on PET-MAD alone, about three times as hard and from another seed. In rev-vdW-DF2 its top was over 0.1 eV lower (about 14% of a typical barrier) in 24, and that much higher in 11. Only 10 of the lower ones were converged saddles that lead to the products, and those were at most 0.5 eV lower.", "As a test of the program alone, VASP made r²SCAN+rVV10 single points on the same structures for 1099 steps of smaller fragments without spin. Its barriers differed from our DFT code's by a mean 0.004 eV (0.6% of their mean size), and by at most 0.03."], "outcome": "The top is a saddle that was converged on DFT's forces, with a negative curvature along its mode. DFT relaxations from its two sides gave the structures before and after it. Those could stop at 0.05 eV/Å, so either may be a shelf and no true minimum.", "top_above_the_reactants_eV": {"rev-vdW-DF2": 0.51, "r²SCAN+rVV10": 0.51, "optB88-vdW": 0.58, "RPBE": 0.72, "range": "0.21 eV, 36% of their mean size (0.07 eV without RPBE)"}, "reaction_energy_eV": {"rev-vdW-DF2": -0.23, "r²SCAN+rVV10": -0.46, "optB88-vdW": -0.11, "RPBE": 0.22, "range": "0.68 eV, 267% of their mean size (0.35 eV without RPBE)", "signs": "differ, but only by RPBE's"}, "rates": {"about": "By transition-state theory, at kT/h over the highest in free energy of the top and the two sides, with no tunnelling, diffusion or count of equivalent paths. Where two fragments meet, a constant is per site, and is to be multiplied by both coverages. The adsorbate's atoms vibrate harmonically on a rigid slab, with imaginary modes and those under 50 cm⁻¹ raised to that, which understates the entropy of what is loosely bound.", "°C": [200, 300, 400], "forward": {"rev-vdW-DF2_zero_point_change_to_the_top_eV": -0.16, "rev-vdW-DF2_prefactor_over_the_top_at_300_°C_per_s": "1.2e+12", "log10_rate_constant_per_s": {"rev-vdW-DF2": [8.3, 9.0, 9.5], "r²SCAN+rVV10": [8.3, 9.0, 9.5], "optB88-vdW": [7.5, 8.4, 9.0], "RPBE": [6.1, 7.2, 7.9], "range": [2.2, 1.8, 1.6], "range_without_RPBE": [0.8, 0.6, 0.5]}}, "backward": {"rev-vdW-DF2_zero_point_change_to_the_top_eV": -0.11, "rev-vdW-DF2_prefactor_over_the_top_at_300_°C_per_s": "2.8e+12", "log10_rate_constant_per_s": {"rev-vdW-DF2": [5.8, 7.0, 7.8], "r²SCAN+rVV10": [3.4, 4.9, 6.0], "optB88-vdW": [6.3, 7.4, 8.1], "RPBE": [8.3, 9.1, 9.6], "range": [4.9, 4.2, 3.6], "range_without_RPBE": [2.9, 2.5, 2.1]}}}, "in_rev-vdW-DF2": {"apart": {"cyclo[C(O)CH2CH2CHCHCH2CH2CH]*": "O to 1 Cu; C to 1 Cu", "O*": "O to 3 Cu", "OH*": "O to 3 Cu", "cyclo[C(O)CH2CHCHCHCH2CH2CH]*": "O to 2 Cu; C to 1 Cu (×3)"}, "along_the_path": {"before": {"eV_against_the_top_on_the_structures_mesh": -0.5, "parting_C15–H17_Å": 1.1, "forming_H17–O21_Å": 2.02, "bonded": "O to 1 Cu; C to 1 Cu; O to 3 Cu"}, "top": {"eV_against_the_top_on_the_structures_mesh": 0.0, "parting_C15–H17_Å": 1.38, "forming_H17–O21_Å": 1.2, "bonded": "O to 1 Cu; C to 1 Cu (×2); O to 3 Cu"}, "after": {"eV_against_the_top_on_the_structures_mesh": -0.2, "parting_C15–H17_Å": 1.92, "forming_H17–O21_Å": 0.99, "bonded": "O to 1 Cu; C to 1 Cu (×2); O to 3 Cu"}}, "at_the_top": {"bonds_to_the_slab_Å": {"O1–Cu(s)": [2.02], "C3–Cu(s)": [2.12], "C11–Cu(s)": [2.3], "O21–Cu(s)": [1.94, 1.95, 1.95]}, "own_bonds_Å": {"O1–C2": 1.28, "C2–C3": 1.43, "C3–C5": 1.51, "C5–C8": 1.53, "C8–C11": 1.51, "C11–C13": 1.4, "C13–C15": 1.42, "C15–H17": 1.38, "C2–C18": 1.52, "C15–C18": 1.52, "H17–O21": 1.2}, "bader_charge_e": -1.25, "bader_charges_e": {"O1": -1.13, "C2": 0.76, "C3": -0.18, "C5": 0.06, "C8": 0.04, "C11": -0.13, "C13": -0.04, "C15": -0.13, "C18": 0.03, "O21": -1.04}, "work_function_eV": {"clean": 5.04, "with_it": 4.32}, "d_band_centre_of_the_bonded_atoms_when_clean_eV": -2.45, "largest_move_of_a_slab_atom_Å": 0.25, "wavenumbers_cm-1": "1173i 69 78 89 137 154 191 204 216 259 307 317 330 353 389 455 482 508 571 615 633 684 718 736 780 814 861 863 897 939 965 989 1000 1080 1126 1137 1171 1193 1197 1227 1243 1252 1277 1305 1312 1336 1372 1393 1406 1413 1432 1441 1524 2701 2838 2883 2899 2909 2937 2949 2981 2997 3005", "structure_Å": "O1 0.00 0.00 1.99; C2 1.14 -0.05 2.57; C3 2.15 -1.00 2.21; H4 1.65 -1.97 2.02; C5 3.37 -1.15 3.09; H6 3.74 -2.18 3.01; H7 3.08 -1.02 4.15; C8 4.57 -0.24 2.80; H9 5.25 -0.27 3.68; H10 5.19 -0.73 2.01; C11 4.42 1.22 2.42; H12 5.41 1.66 2.25; C13 3.51 2.18 2.87; H14 3.89 3.21 2.76; C15 2.17 2.16 3.36; H16 1.94 3.02 4.00; H17 1.55 2.69 2.25; C18 1.36 0.92 3.72; H19 1.81 0.39 4.57; H20 0.35 1.26 4.03; O21 1.14 3.05 1.17; Cu(s) -0.20 -0.65 0.09; Cu(s) 2.46 -0.68 0.14; Cu(s) 3.78 1.56 0.24; Cu(s) 1.15 1.53 -0.06; Cu(s) -0.24 3.85 0.07; Cu(s) 2.50 3.86 0.04"}}, "notes": ["Whatever has over nine atoms other than H is in a wider cell than the rest. Each energy is taken against its own cell's clean slab."], "run_times": ["a search for a fragment's poses with the learned potential PET-MAD (120 atoms): 986 s on 16 vCPUs (AMD EPYC).", "a search for a step's saddles with the learned potential PET-MAD (121 atoms): 1,586 s on 16 vCPUs (AMD EPYC).", "rev-vdW-DF2 search for a saddle and its ends in our DFT code, with the learned potential PET-MAD choosing the steps (121 atoms): 2,258 s on 16 vCPUs (Intel Xeon).", "rev-vdW-DF2 relaxation of a slab in our DFT code (100 atoms): 52 s on 16 vCPUs (AMD EPYC).", "rev-vdW-DF2 single point on a slab in our DFT code, with a search for lower electronic states, 3 runs (100 to 121 atoms): 39 to 812 s each on 16 vCPUs (AMD EPYC, Intel Xeon).", "r²SCAN+rVV10 single point on a slab in our DFT code, with a search for lower electronic states, 2 runs (100 to 121 atoms): 264 to 398 s each on 16 vCPUs (AMD EPYC).", "optB88-vdW single point on a slab in our DFT code, with a search for lower electronic states, 2 runs (100 to 121 atoms): 194 to 614 s each on 16 vCPUs (Intel Xeon).", "RPBE single point on a slab in our DFT code, with a search for lower electronic states, 2 runs (100 to 121 atoms): 105 to 118 s each on 16 vCPUs (AMD EPYC, Intel Xeon).", "searches for saddles and their ends with a learned potential, and not DFT (121 atoms): 20 s on one shared H100.", "rev-vdW-DF2 force constants of an adsorbate by finite differences in our DFT code, 4 runs (121 atoms): 957 to 2,888 s each on 16 vCPUs (AMD EPYC, Intel Xeon)."]}